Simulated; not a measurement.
{"formula": "Sc5Mo", "space_group": "Cm", "property": "relaxed structure and formation energy", "method": {"name": "r²SCAN", "program": "dft", "known_error": "On alloys and other crystals with few anions or none in our tests, it missed measured formation enthalpies by 0.05 eV per atom and volumes by 1.5% on average. Its competing phases and elements may have used any of our builds. Put on one zero, their energies agreed within 0.13 meV per atom in nine of ten, but about one magnetic run in fifty ended in another state."}, "notes": ["DFT took every step of the relaxation. No distortion of lower symmetry was looked for, except any that an order of spins or orbitals brings, so the crystal may be unstable against one.", "The hull is built from a list of measured and predicted phases of these elements, in the same method. Most of those were relaxed by a learned potential and then loosely by DFT, which in a few left the potential's cell as it was.", "In our tests the cohesive energies of 22 transition metals missed by 0.4 eV per atom on average, and a compound carries its elements' errors in proportion.", "The states at the Fermi level are averaged over about 0.1 eV.", "A label such as Sc1 counts that element's sites, in the structure's order.", "The formation energy is relative to hcp Sc (ferromagnetic in r²SCAN, unlike the real metal; the moments lower that metal by about 40 meV per Sc atom) and bcc Mo.", "Our list of phases has no other structure of this formula, so none was compared."], "caution": "Some of these results are doubtful; see the notes after them.", "structure": {"cell": {"a": 11.313, "b": 3.55, "c": 7.202, "beta": 108.33}, "sites": [["Sc", "2a", 0, 0, 0], ["Sc", "2a", -0.0051, 0, 0.579], ["Sc", "2a", 0.2809, 0, 0.7263], ["Sc", "2a", 0.3288, 0, 0.1768], ["Sc", "2a", 0.6549, 0, 0.3423], ["Mo", "2a", 0.6598, 0, 0.924]], "relaxed_in": "r²SCAN", "before_relaxation": {"source": "a calculated one from the Alexandria database", "space_group": "Cm", "cell": {"a": 11.447, "b": 3.581, "c": 6.916, "beta": 107.42}, "sites": [["Sc", "2a", 0, 0, 0], ["Sc", "2a", 0.0034, 0, 0.5674], ["Sc", "2a", 0.2876, 0, 0.7107], ["Sc", "2a", 0.3225, 0, 0.1711], ["Sc", "2a", 0.6546, 0, 0.3312], ["Mo", "2a", 0.658, 0, 0.9051]]}}, "values": {"formation_energy_eV_per_atom": 0.116, "energy_above_hull_meV_per_atom": 116, "cohesive_energy_eV_per_atom": 4.18, "band_gap_eV": 0.0, "states_at_fermi_level_per_eV_per_atom": 0.7, "unenhanced_sommerfeld_coefficient_mJ_per_K2_per_mol_of_atoms": 1.64, "density_g_per_cm3": 3.88, "volume_Å3_per_atom": 22.88, "magnetic_order": "antiferromagnetic", "kind_of_order_is_decided_in_this_method": false, "net_moment_μB_per_formula_unit": 0.0, "dimensions_of_bonding": 3, "is_polar": true, "nearest_neighbours_Å": {"Sc–Mo": 2.71, "Sc–Sc": 3.01}, "neighbours": {"Sc1": "2 Mo at 2.71 Å (82° apart) and 10 Sc at 3.01 to 3.55 Å", "Sc2": "11 Sc at 3.01 to 3.68 Å and 2 Mo at 3.14 Å", "Sc3": "2 Mo at 2.88 Å and 10 Sc at 3.07 to 3.55 Å", "Sc4": "2 Mo at 2.82 Å (78° apart) and 11 Sc at 3.12 to 3.55 Å", "Sc5": "1 Mo at 3.03 Å and 12 Sc at 3.10 to 3.68 Å", "Mo": "9 Sc at 2.71 to 3.14 Å"}, "shortest_distances_of_other_pairs_Å": {"Mo–Mo": 3.55}, "lowest_mixture_of_other_formulas": [{"formula": "Sc", "share_of_atoms": 0.833}, {"formula": "Mo", "share_of_atoms": 0.167}], "energy_above_that_mixture_meV_per_atom": 116}, "notes_on_the_results": {"notes": ["The magnetic order is undecided, since the lowest states are too close to rank with confidence. DFT often gives a metal weak moments that the real one lacks, so this one's may not be real."]}, "run_times": {"relaxation_and_ground_state": ["The learned potential PET-MAD, first guess at the structure, which DFT may not use (6 atoms): 12 s on 4 vCPUs (AMD EPYC).", "r²SCAN single point, 4 runs (6 atoms): from 18 s (400 k-points, light settings) to 53 s (80 k-points, spin-polarised) on 4 vCPUs (Intel Xeon), summing to 2.0 min.", "r²SCAN single point, 58 runs: from 11 s (6 atoms, 392 k-points, spin-polarised, light settings) to 5.1 min (12 atoms, 240 k-points, spin-polarised, light settings) on 16 vCPUs, summing to 60 min.", "r²SCAN relaxation, 28 runs: from 14 s (6 atoms, 288 k-points, 2 steps) to 5.3 min (24 atoms, 72 k-points, spin-polarised, 4 steps) on 16 vCPUs, summing to 40 min.", "r²SCAN single point, 8 runs (12 atoms, 200 k-points, spin-polarised, light settings): 7.0 to 19 min each on 16 vCPUs (Intel Xeon), summing to 89 min.", "r²SCAN single point with band energies (12 atoms, 392 k-points, bands at 241 k-points, spin-polarised): 2.9 min on 16 vCPUs (Intel Xeon).", "Together these used 51 vCPU-hours."]}}